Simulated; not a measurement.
{"formula": "K2CdSnCl6", "space_group": "R3", "property": "Bader charges", "method": {"name": "r²SCAN+rVV10, with Bader's analysis of the density", "program": "our DFT code", "known_error": "In our tests on over 100 crystals, our DFT code's and VASP's mean charges of an element differed by 0.01 e in the median, and by about 0.3 e at most, in perchlorates, where our DFT code's match a calculation with all the electrons."}, "notes": ["A Bader charge is not an oxidation state: in a salt it's usually smaller, and in an alloy it also counts how the atoms share the space.", "Our own script averages the atoms' charges, and gives any maximum of the density on a bond between two like atoms of a non-metal or metalloid to those atoms.", "The values leave out spin–orbit coupling.", "The remaining notes are on the crystal's structure and ground state.", "The gap of a halide in r²SCAN+rVV10 is typically 25 to 35% too narrow, by our tests."], "values": {"mean_charges_e": {"K": 0.88, "Cd": 1.22, "Sn": 1.36, "Cl": -0.72}, "mean_basin_volumes_Å3": {"K": 22.9, "Cd": 15.9, "Sn": 21.6, "Cl": 34.1}}, "structure": {"cell": {"a": 7.456, "c": 18.014}, "sites": [["K", "3a", 0, 0, 0], ["K", "3a", 0, 0, 0.5002], ["Cd", "3a", 0, 0, 0.7273], ["Sn", "3a", 0, 0, 0.2281], ["Cl", "9b", 0.0051, 0.4121, 0.4692], ["Cl", "9b", 0.0863, 0.7304, 0.3059]], "relaxed_in": "r²SCAN+rVV10", "starting_structure": "a calculated one from the Alexandria database"}, "ground_state": {"method": "r²SCAN+rVV10", "program": "our DFT code", "energy_above_hull_meV_per_atom": 46, "magnetic_order": "none"}, "run_times": {"this_property": ["Our DFT code, r²SCAN+rVV10 single point with Bader charges (10 atoms, 5×5×5 k-mesh): 28 s on 4 vCPUs (AMD EPYC)."]}}